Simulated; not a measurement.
{"step": "Ir(Me-amd)(CO)2* → Ir(Me-amd)(CO)* + CO*", "covered_by": "B*, 37 in the cell, or 23.0 a nm²", "abbreviations": {"Me-amd": "N,N'-dimethylacetamidinate, C4H9N2"}, "face": "Ir(111)", "about": "Part of a network of reactions for the thermal atomic layer deposition of Ir on itself. The slab was cut from the crystal at rev-vdW-DF2's lattice (a = 3.859 Å), and is 11.1 Å thick, with its lowest 67% of atoms held. In rev-vdW-DF2's tests of this slab with Cl, CO and an adatom, a finer k-mesh than the energies' moved an energy of adsorption by up to 0.02 eV (1.0%), a wider cell (where the site was the same) by 0.05 eV (2.3%), and more held layers by 0.06 eV (2.9%), where the percentages are of those energies' mean size.", "method": "Plane-wave PAW DFT in our DFT code. rev-vdW-DF2 made the structures and vibrations, from starts that learned potentials proposed, and r²SCAN+rVV10, optB88-vdW and RPBE are single points on those structures. optB88-vdW is close kin to rev-vdW-DF2, so their agreement shows little. RPBE has no dispersion, so it binds large fragments too weakly, to the slab and to each other. A star marks what is adsorbed. Energies are electronic, with no zero-point energy unless they say so. PET-MAD ran with D3 dispersion. The slab is Ir150, with its lowest 100 atoms held, in a cell of 1.61 nm² by 32.5 Å, with a dipole correction. Its k-mesh is 2×2 shifted for structures and 3×3 shifted for energies, which are extrapolated from a Gaussian smearing of 0.2 eV. Each energy had a search for lower electronic states. rev-vdW-DF2's also tested for a magnet, and the other methods have spin only where it found one. In a bond or a structure the slab's atoms are marked (s) and the layer's (l), and z is from the slab's highest atom under the layer alone. Atoms count as bonded within 1.22 times the sum of their covalent radii plus 0.1 Å, and hollows of different stacking aren't told apart. Wavenumbers are with the slab held still, so by the reduced mass the stretch of a bond to one of its atoms is too low, by up to about half where that atom is much the lighter. The layer is held still too, so the stretch of a heavy atom's bond to one of its light atoms can be several times too low. The layer serves as the surface. Its atoms stay near their places in the lowest arrangement found in which all touch the slab, and none of the slab's moves by over about 1.8 Å. Each energy is taken against that layer alone. Whatever the equation names is added to the whole layer. Whether such a layer would form, or last at a process's temperature, isn't tested here. Each reactant and product is at its lowest found, in a cell of its own with the whole layer.", "the_layer_alone_in_rev-vdW-DF2": {"copies_by_their_bonds": {"B to 2 Ir": 13, "B to 3 Ir": 13, "B to 1 Ir": 10, "no bond to the slab": 1}, "contacts_of_bonding_length_between_copies": {"B–B": 57}}, "search": "The learned potential PET-MAD began 18 scans and 40 guesses with the bonds half made, and refined the lowest. Another search began from a low pose of Ir(Me-amd)(CO)2* that DFT had relaxed. DFT tried only the lowest few paths, and a lower one may exist. Moves between sites are taken to be faster than the step.", "known_errors": ["Against 15 barriers of small molecules on Ru, Rh, Ir and NiAl, derived from measurements (three are those of functionals that match molecular beams, one of them RPBE), the mean absolute error was 0.41 eV (46% of the mean size) in rev-vdW-DF2, 0.50 (55%) in r²SCAN+rVV10, 0.35 (39%) in optB88-vdW and 0.16 (18%) in RPBE. On average rev-vdW-DF2 put the 7 from the gas 0.56 eV (77%) too low, the 5 splittings on the surface 0.29 eV (31%) too low and the 3 recombinations 0.28 eV (22%) too high. In rev-vdW-DF2, 29 differences between them of over 0.2 eV (0.87 on average) were 58% off, and 86% had the right sign. So rev-vdW-DF2 missed our pass mark (0.2 eV and 25%, with differences under 50% off and 85% right in sign). RPBE met it. Trends between faces are barely tested. No measured case had a halogen, a precursor or a large ligand, or was on Mo or a silicide.", "In all 26 whole reactions that were checked against tabulated enthalpies (of metal halides, carbonyls and RuO₄), all four methods put the way from the gaseous precursor to the film too far uphill, by a mean 1.6 to 1.9 eV a molecule (47% to 57% of the mean size). Their spread doesn't show this error, and how it's shared among the steps is unknown.", "That check is of clean faces. Among spectators only two values were checked, water's binding among O on Ru and CO's barrier to burning among O on Rh (with 0.44 of a layer, against the measured 0.5), and the mean absolute error was 0.18 eV (20% of the mean size) in rev-vdW-DF2, 0.33 (37%) in r²SCAN+rVV10, 0.18 (21%) in optB88-vdW and 0.27 (30%) in RPBE. These are too few for a pass.", "A lower arrangement may exist. A fragment that is no step's reactant has seldom had such a start.", "Of 161 random states and tops on covered faces, a search twice as long from another seed found one lower by over 0.1 eV for 29 (18%), by 1.12 eV at most, and only a higher one for 25. It found one for 1 of the 2 that had none.", "In 14 random cases with no spin in the narrower cells, VASP's r²SCAN+rVV10 gave the saddles' heights over their two ends within 0.008 eV of this program's on average (1.0% of their mean size), and 0.04 eV at worst."], "outcome": "On the lowest proposed path DFT couldn't converge this step's saddle, so the barrier is only an estimate, which may be too high or too low. The top is no stationary point: DFT relaxed it with its reacting coordinates held where PET-MAD's path was highest, and with springs on any other bond within the adsorbate that was about to part. Its distances from the slab were held too, as a first relaxation slid away from that point or was otherwise unsound. ", "top_above_the_reactants_eV": {"clean": {"rev-vdW-DF2": 0.07, "r²SCAN+rVV10": -0.04, "optB88-vdW": 0.14, "RPBE": 0.82}}, "top_above_the_free_molecule_eV": {"clean": {"rev-vdW-DF2": -3.32, "r²SCAN+rVV10": -4.0, "optB88-vdW": -3.21, "RPBE": -0.64}}, "in_rev-vdW-DF2": {"apart": {"Ir(Me-amd)(CO)2*": "Ir to 4 B; N to 1 B"}, "at_the_top": {"bonds_to_the_slab_Å": {"Ir1–B(l)": [2.13, 2.2, 2.28, 2.29], "N12–B(l)": [1.51], "C19–B(l)": [1.6]}, "own_bonds_Å": {"Ir1–N6": 2.11, "C2–N6": 1.46, "N6–C7": 1.33, "C7–C8": 1.5, "C7–N12": 1.34, "N12–C13": 1.46, "Ir1–C17": 1.94, "C17–O18": 1.15, "Ir1–C19": 2.11, "C19–O20": 1.23}, "bader_charge_e": -1.15, "bader_charges_e": {"Ir1": 0.3, "C2": 0.34, "N6": -1.1, "C7": 1.04, "C8": 0.02, "N12": -1.4, "C13": 0.32, "C17": 0.99, "O18": -1.09, "C19": 0.29, "O20": -1.12}, "work_function_eV": {"the_layer_alone": 5.33, "with_it": 4.25}, "wavenumbers_cm-1": "61i 38 59 63 74 85 102 115 123 137 154 170 190 234 275 285 294 319 383 389 393 408 424 493 517 547 572 666 727 851 986 1008 1040 1082 1096 1124 1154 1198 1353 1386 1396 1416 1424 1434 1444 1450 1464 1476 1502 1534 2007 2920 2922 2957 2983 2989 3007 3025 3046 3088", "structure_Å": "Ir1 0.00 0.00 3.19; C2 1.96 0.58 5.54; H3 1.62 0.55 6.59; H4 3.06 0.51 5.51; H5 1.69 1.55 5.12; N6 1.35 -0.48 4.74; C7 1.71 -1.75 4.90; C8 2.63 -2.20 5.99; H9 2.15 -2.99 6.59; H10 3.55 -2.64 5.55; H11 2.92 -1.38 6.66; N12 1.24 -2.65 4.03; C13 1.59 -4.07 4.16; H14 2.66 -4.25 3.96; H15 1.34 -4.45 5.16; H16 1.01 -4.64 3.42; C17 -0.80 1.35 4.32; O18 -1.28 2.18 4.96; C19 -1.96 -0.58 2.67; O20 -2.95 0.04 3.07; B(l) 1.66 -0.89 1.88; B(l) 0.68 -2.12 2.73; B(l) -0.73 1.34 1.61; B(l) 0.13 -0.18 1.07; B(l) -2.09 -1.70 1.54"}}, "notes": ["Ir(Me-amd)(CO)2* is bound differently on the clean face (Ir to 3 Ir; C to 1 Ir (×2)), so the two faces' values are of unlike states.", "The two faces' tops are bound in unlike ways, so their difference includes a change of path.", "Where a top lies below the reactants or the products, the barrier is only the rise to the higher of those."], "doubts": ["Some of these results are doubtful; see the notes after them."], "notes_on_the_results": {"doubts": ["Ir(Me-amd)(CO)2* moves an atom of the slab or the layer by 1.29 Å, so it doesn't simply lie on the face as that was cut.", "The top moves an atom of the slab or the layer by 0.87 Å, so it doesn't simply lie on the face as that was cut.", "Another path has a saddle in rev-vdW-DF2, at +1.48 eV from this top."]}, "run_times": ["a search for a fragment's layers with the learned potential PET-MAD (188 atoms): 7,810 s on 16 vCPUs (Intel Xeon).", "anneals by molecular dynamics, and relaxations with a learned potential, and not DFT (187 atoms): 65 s on one shared H100.", "relaxations with a learned potential, and not DFT (187 atoms): 2 s on one shared H100.", "rev-vdW-DF2 relaxation of a slab in our DFT code, 5 runs (187 atoms): 374 to 954 s each on 16 vCPUs (AMD EPYC, Intel Xeon).", "a run of our DFT code that needed more memory, 2 runs (187 atoms): 269 to 384 s each on 16 vCPUs (AMD EPYC).", "rev-vdW-DF2 single point on a slab in our DFT code, with a search for lower electronic states, 3 runs (187 to 207 atoms): 719 to 2,586 s each on 32 vCPUs (AMD EPYC, Intel Xeon).", "a search for a fragment's poses with the learned potential PET-MAD (207 atoms): 3,785 s on 16 vCPUs (AMD EPYC).", "a search for a step's saddles with the learned potential PET-MAD, 2 runs (207 atoms): 3,853 to 5,677 s each on 16 vCPUs (Intel Xeon).", "rev-vdW-DF2 search for a saddle and its ends in our DFT code, with the learned potential PET-MAD choosing the steps, 2 runs (207 atoms): 3,151 to 17,870 s each on 16 vCPUs (AMD EPYC, Intel Xeon).", "r²SCAN+rVV10 single point on a slab in our DFT code, with a search for lower electronic states (187 atoms): 989 s on 16 vCPUs (AMD EPYC).", "optB88-vdW single point on a slab in our DFT code, with a search for lower electronic states (187 atoms): 411 s on 16 vCPUs (AMD EPYC).", "RPBE single point on a slab in our DFT code, with a search for lower electronic states (187 atoms): 349 s on 16 vCPUs (AMD EPYC).", "rev-vdW-DF2 single point on a slab in our DFT code, with a search for lower electronic states (187 atoms): 112 s on 16 vCPUs (AMD EPYC).", "rev-vdW-DF2 relaxation of a held top in our DFT code, with the learned potential PET-MAD choosing the steps (207 atoms): 519 s on 16 vCPUs (Intel Xeon).", "r²SCAN+rVV10 single point on a slab in our DFT code, with a search for lower electronic states (207 atoms): 473 s on 32 vCPUs (AMD EPYC).", "optB88-vdW single point on a slab in our DFT code, with a search for lower electronic states (207 atoms): 260 s on 32 vCPUs (Intel Xeon).", "RPBE single point on a slab in our DFT code, with a search for lower electronic states (207 atoms): 186 s on 32 vCPUs (Intel Xeon).", "rev-vdW-DF2 force constants of an adsorbate by finite differences in our DFT code, 4 runs (207 atoms): 2,659 to 3,383 s each on 16 vCPUs (Intel Xeon)."]}